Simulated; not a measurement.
{"film": "amorphous In–Ga–Zn oxide (In:Ga:Zn = 3:1:2)", "defect": "an oxygen vacancy", "method": "Plane-wave PAW DFT in VASP 6.6.1, with the potentials In_d, Ga_d_GW, Zn, O and H, at 450 eV, in a periodic amorphous cell of about 72 metal atoms, made self-consistent at the one k-point (¼, ¼, ¼). Each run begins with a rough one in PBEsol, which in a charged cell gives a BRMIX warning, as it starts from neutral atoms. Every run is a single point at a structure that r²SCAN relaxed in our DFT code, in a cell that a learned potential had quenched. A defect's structure is a minimum from a search about one site. It needn't be the lowest there, nor its charge the stable one. The cell has one defect for about 100 O, and a uniform background cancels any charge. Its O are matched to the perfect film's by the least movement, which also names any vacant site, and a distance from the defect is from the nearest of that site and its H. r²SCAN and LAK are meta-GGAs, and HSE06 is a screened hybrid. A shift is a core electron's binding energy, as XPS sees it, less its element's mean in the perfect cell. An initial-state shift has no hole, and is that of the depth of r²SCAN's 1s level, for the metals too. A shift with the hole comes from the cost in total energy of taking an electron from one atom's O 1s, In 3d, Ga 2p or Zn 2p shell and out of the cell, while the valence electrons relax, without spin, and the atoms and the other core electrons are held. That cost less the 1s level's depth is set against its mean over eight O, or two atoms of that metal, drawn at random from the perfect cell, and the difference is added to the initial-state shift. A defect's cell is aligned with the perfect one on the levels of the half of the atoms that lie furthest from the defect. The atoms described are any hydroxyl's O, the nearest metal to any H on metal and, where electrons are trapped, the nearby metal or pair of metals whose spheres gain most s electrons in r²SCAN. Beside an H, those must also match the metals that hold the electrons in our DFT code. If that leaves no O or no metal, the most changed one is added, which is that within 4 Å whose 1s level the defect moves most, up or down. In, Ga and Zn count as bonded to O within 2.65, 2.35 and 2.5 Å, and to H within 2.45, 2.2 and 2.25, and H to O within 1.3.", "film's_making": "The film is modelled by 7 cubic, periodic and stoichiometric cells of 168 atoms, with no surface and no hydrogen of their own. A learned potential cooled each from a melt, at 10 K/ps from 1,900 to 700 K, at no pressure. 1 more of this film's cells was dropped for beginning to crystallise. r²SCAN relaxed the cells to zero pressure, though a cube keeps a shear stress of about 1 GPa, and aged them: it put a vacancy (neutral, and +2) or a proton at each O, or a hydride beside each metal atom, relaxed, undid that and relaxed again, and kept any form that was over 0.04 eV lower with no O–O or metal–metal bond. A wider search can still find lower ones. A sputtered or ALD film isn't made so, and its structure may differ.", "known_errors": "An initial-state shift can have the wrong sign beside a defect: in our first 450 or so defects, r²SCAN's hole added 0.4 to 1.0 eV at a hydroxyl, and took 0.3 to 1.0 eV from a metal with trapped electrons, 0.2 ± 0.1 from a hydride's metal and 0.1 ± 0.2 from an O beside a vacancy. Beside a charged defect that was alone, with no free carriers, the shifts would be roughly 0.2 eV higher for each positive charge and lower for each negative one, which can be 100% of them, and that isn't added. The few drawn atoms leave the zero of the shifts with a hole unsure by about 0.04 eV, or 8% of a shift of 0.5 eV. In five defects' cells, a cutoff of 600 eV or four k-points moved r²SCAN's shifts by at most 0.01 eV, or 2% of their mean size. Between gases, such shifts were within about 5% of those of PySCF with all electrons, though each metal had only two or three gases. No larger cell was tried, and no second code has repeated a film.", "lab_check": "Against hydroxyls' measured O 1s shifts in eight crystalline hydroxides and oxyhydroxides, r²SCAN's were 14% (0.16 eV) off on average, mostly too small, which passes our bar of 25%. LAK's and HSE06's were 12% off. In amorphous InGaZnO₄, ZnGa₂O₄ and ZnAl₂O₄, seven separations of O 1s from a metal's line, less the same in that metal's own oxide, were 92% (0.23 eV) off in r²SCAN, which misses that bar, though the sources themselves scatter by 0.1 to 0.3 eV. The shifts of metal–metal bonds in GaSe and InSe had the right sign and were 33% too small, but are too few for a test. No shift at a vacancy or a hydride was checked.", "series": "XPS shifts: oxygen vacancies in amorphous In–Ga–Zn oxide (In:Ga:Zn = 3:1:2)", "cell": {"name": "cell 6, site 148", "atoms_with_no_defect": "In36 Ga12 Zn24 O96", "side_Å": 12.86, "film's_density_g/cm³": 6.19}, "charge": "0", "metals_about_the_vacant_site_in_the_perfect_film": "InZn2", "atoms_within_4_Å_of_the_defect_or_described_below,_by_their_numbers_in_this_cell,_xyz_in_Å": "the vacant site: 0.00 0.00 0.00; Zn 58: -1.41 -0.24 -0.84; Zn 71: -0.65 0.03 1.68; In 10: 1.22 -1.37 0.06; O 83: -1.71 1.63 -1.47; O 108: -1.35 1.85 1.92; O 100: 3.08 0.05 0.38; O 72: -3.16 -0.11 0.08; O 141: 2.02 1.80 -1.72; O 139: 1.97 -1.23 -2.25; In 11: 0.06 2.55 -1.99; O 82: -1.80 -1.50 -2.23; O 73: -1.90 -1.39 2.31; O 143: 2.02 2.18 1.49; O 125: 0.92 -2.49 1.99; O 158: 0.67 0.02 3.27; O 135: 0.44 -3.18 -1.05; Ga 37: 2.91 1.85 -0.12; Zn 50: -0.84 -3.04 1.65; Zn 67: -2.99 1.88 0.56; O 101: 0.32 0.81 -3.54; Ga 40: 2.04 0.45 -3.02; In 14: 0.09 -2.41 -2.97; In 25: 0.32 3.31 1.92; O 75: -0.15 3.85 -0.28; In 12: 2.73 0.57 2.69", "atoms": [{"line": "O 1s of atom 83", "is": "the most changed O within 4 Å", "neighbours_(and_how_many_O_each_metal_has)": "Ga at 1.85 Å (4 O), Zn at 2.00 Å (3 O), In at 2.05 Å (5 O), Zn at 2.42 Å (6 O)", "from_the_defect_Å": 2.78, "in_the_perfect_film": "Ga at 1.83 Å (4 O), Zn at 1.97 Å (4 O), In at 2.05 Å (5 O), Zn at 2.42 Å (6 O)", "moved_from_there_Å": 0.16, "initial-state_shift_in_r²SCAN_eV": 0.32, "of_which_the_change_from_the_perfect_film_eV": 0.18, "shift_with_the_hole_eV": {"r²SCAN": 0.37, "LAK": 0.36, "HSE06": 0.38}}, {"line": "In 3d of atom 10", "is": "a metal with a share of the trapped electrons", "neighbours": "O at 2.18, 2.25, 2.26, 2.36 and 2.43 Å; nearest metal Zn at 2.84 Å", "from_the_defect_Å": 1.83, "in_the_perfect_film": "O at 2.05, 2.12, 2.18, 2.23, 2.27 and 2.35 Å; nearest metal Zn at 3.07 Å", "moved_from_there_Å": 0.24, "s_electrons_gained_in_r²SCAN": 0.09, "initial-state_shift_in_r²SCAN_eV": 0.54, "of_which_the_change_from_the_perfect_film_eV": 0.63, "shift_with_the_hole_eV": {"r²SCAN": -0.02, "LAK": 0.03, "HSE06": -0.05}}], "other_atoms_within_4_Å": {"columns": "the atom (and its neighbours), its distance from the defect in Å, its initial-state shift in r²SCAN, and the change in that from the perfect film, in eV", "rows": ["Zn 58 (3 O, was 4 O) 1.66 0.74 1.12", "Zn 71 (3 O, was 4 O) 1.80 1.06 1.04", "O 108 (InGaZn2) 2.99 0.53 0.14", "O 100 (In3Ga) 3.10 0.32 -0.09", "O 72 (InZn3) 3.17 -0.49 0.04", "O 141 (InGa2) 3.21 0.76 0.02", "O 139 (In3Ga) 3.23 0.80 -0.01", "In 11 (5 O) 3.23 0.46 0.06", "O 82 (InGaZn) 3.23 -0.25 -0.02", "O 73 (In2Zn2) 3.30 -0.03 0.01", "O 143 (In2Ga) 3.32 0.09 -0.02", "O 125 (InGaZn) 3.32 -0.07 -0.01", "O 158 (InGaZn2) 3.33 0.48 0.05", "O 135 (In3Zn) 3.37 -0.24 -0.08", "Ga 37 (4 O) 3.45 0.24 -0.04", "Zn 50 (4 O) 3.56 0.07 0.03", "Zn 67 (6 O) 3.58 -0.32 0.01", "O 101 (InGa2) 3.65 0.09 -0.07", "Ga 40 (4 O) 3.68 0.38 -0.04", "In 14 (6 O) 3.82 -0.05 -0.12", "In 25 (6 O) 3.84 -0.21 0.02", "O 75 (In3Ga) 3.86 0.03 0.07", "In 12 (6 O) 3.87 0.18 -0.04"]}, "initial-state_shifts_in_r²SCAN_of_the_cell's_95_O": {"mean_change_from_the_perfect_film_of_the_14_within_4_Å_eV": 0.02, "greatest_eV": {"here": 1.0, "at_the_same_sites_in_the_perfect_film": 1.0}, "number_over_+0.8_eV": {"here": 2, "at_the_same_sites_in_the_perfect_film": 3}}, "mean_seconds_for_one_hole_on_16_vCPUs,_with_the_last_two_starting_from_r²SCAN's_orbitals": {"the start in PBEsol": 258, "r²SCAN": 435, "LAK": 546, "HSE06": 3073}, "run_times": ["r²SCAN ground state, with core levels and field gradients, in VASP, 2 runs (167 to 168 atoms): 642 to 914 s each on 16 vCPUs (AMD EPYC, Intel Xeon).", "single points with a core hole in r²SCAN, then LAK, then HSE06, in VASP, 2 runs (167 atoms): 4,079 to 4,549 s each on 16 vCPUs (AMD EPYC).", "LAK ground state, with core levels and field gradients, in VASP (167 atoms): 1,021 s on 16 vCPUs (AMD EPYC).", "HSE06 ground state, with core levels and field gradients, in VASP (167 atoms): 3,163 s on 16 vCPUs (AMD EPYC)."]}